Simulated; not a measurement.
{"formula": "Ca2Ir2ZnSn3", "space_group": "Cm", "property": "Mössbauer parameters", "of": {"nucleus": "193Ir"}, "method": {"name": "r²SCAN", "program": "dft", "known_error": "These runs use's own PAW data, which differ from the ground state's."}, "notes": ["Spin–orbit coupling is left out, which can move the gradients at and beside Ir and Sn. In our tests it moved some heavy elements' by next to nothing, and Bi's in Bi₂Se₃ by over half."], "structure": {"cell": {"a": 10.652, "b": 4.307, "c": 7.519, "beta": 89.86}, "sites": [["Ca", "2a", 0, 0, 0], ["Ca", "2a", 0.1336, 0, 0.5227], ["Ir", "2a", 0.2762, 0, 0.0076], ["Ir", "2a", 0.8503, 0, 0.5036], ["Zn", "2a", 0.7246, 0, 0.8088], ["Sn", "2a", 0.4134, 0, 0.7105], ["Sn", "2a", 0.4189, 0, 0.305], ["Sn", "2a", 0.7084, 0, 0.1999]], "relaxed_in": "r²SCAN", "starting_structure": "a calculated one from the Open Quantum Materials Database"}, "values": {"sites": {"Ir1": {"isomer_shift_mm_per_s": 0.17, "quadrupole_splitting_mm_per_s": 1.27, "Vzz_1e21_V_per_m2": 7.77, "asymmetry": 0.61, "Vzz_axis": "at 74° to its shortest bond (to Sn)"}, "Ir2": {"isomer_shift_mm_per_s": 0.12, "quadrupole_splitting_mm_per_s": -1.47, "Vzz_1e21_V_per_m2": -9.18, "asymmetry": 0.46, "Vzz_axis": "along b"}}, "mean_isomer_shift_mm_per_s": 0.14}, "ground_state": {"method": "r²SCAN", "program": "dft", "energy_above_hull_meV_per_atom": 15, "magnetic_order": "none"}, "notes_on_the_results": {"notes": ["The parameters are for atoms at rest. Velocities are for the γ ray of 73 keV. The splitting has the sign of eQVzz, for the ground level's tabulated quadrupole moment Q of +751 mb (Stone, IAEA, INDC(NDS)-0833, 2021). A site's number counts its element's sites in the structure's order.", "By Löwdin's projections in the DFT code, Ir1's d orbitals hold 8.35 electrons, and dxy + dx²−y² − (dxz + dyz)/2 − dz² is −0.05, with z along the axis of Vzz; Ir2's d orbitals hold 8.29 electrons, and dxy + dx²−y² − (dxz + dyz)/2 − dz² is +0.04, with z along the axis of Vzz. These counts move charge from anions to cations, so they compare only between sites with like neighbours, and to about 0.03 electron. A positive imbalance makes Vzz more positive, but uneven p orbitals, which aren't counted, often outweigh it.", "The isomer shift is against Ir metal, from the density at the nucleus by a straight line that is fitted to the measured shifts of 7 sites. So few sites make the known error itself unsure, and five of them are complex ions, which we calculated in salts of our own choice."]}, "run_times": {"this_property": ["r²SCAN single point with electric field gradients (8 atoms, 2,240 k-points): 82 s on 16 vCPUs (Intel Xeon).", "r²SCAN single point with electric field gradients on a coarser k-mesh as a check (8 atoms, 1,080 k-points): 2.2 min on 4 vCPUs (Intel Xeon).", "r²SCAN single point (8 atoms, 540 k-points): 18 s on 16 vCPUs (AMD EPYC).", "Together these used 36 vCPU-minutes."]}}